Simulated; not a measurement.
{"formula": "Ag9BS6", "space_group": "P1", "property": "band gap under pressure", "method": {"name": "r²SCAN, from cells of slightly less and more volume with the shape and atoms relaxed, at 0 K", "program": "dft", "known_error": "In our tests of r²SCAN on nine mostly stiff crystals without moments, the gap's dE/d ln V was on average 1.0 eV from the measured one and its dE/dP 7 meV per GPa, though a soft crystal's error per GPa can be many times that."}, "notes": ["The remaining notes are on the crystal's structure and ground state.", "r²SCAN puts Cu's and Ag's filled d levels too high, so such a compound's gap is typically 0.6 to 1.1 eV too narrow, and can close."], "caution": "Some of these results are doubtful; see the notes after them.", "structure": {"cell": {"a": 7.466, "b": 7.469, "c": 7.486, "alpha": 90.58, "beta": 119.22, "gamma": 119.44}, "sites": [["Ag", "1a", 0, 0, 0], ["Ag", "1a", 0.0145, 0.2612, 0.3816], ["Ag", "1a", 0.3261, 0.1055, 0.4981], ["Ag", "1a", 0.339, 0.3267, 0.8968], ["Ag", "1a", 0.4026, 0.7879, 0.3891], ["Ag", "1a", 0.5687, 0.5844, 0.6983], ["Ag", "1a", 0.7537, 0.389, 0.4617], ["Ag", "1a", 0.8292, 0.8147, 0.4182], ["Ag", "1a", 0.8626, 0.3636, 0.8887], ["B", "1a", 0.3856, 0.8637, 0.9057], ["S", "1a", 0.1652, 0.7628, 1.0017], ["S", "1a", 0.186, 0.7625, 0.5896], ["S", "1a", 0.3651, 0.3875, 0.3179], ["S", "1a", 0.5949, 0.7522, 1.0084], ["S", "1a", 0.6025, 0.1794, 0.0273], ["S", "1a", 0.8698, 0.1226, 0.6392]], "relaxed_in": "r²SCAN", "starting_structure": "a guess, made by putting other elements into another crystal's structure, and relaxing or resizing it with learned potentials"}, "values": {"gap_slope_with_pressure_meV_per_GPa": null, "gap_slope_with_log_volume_eV": null, "least_direct_gap_slope_with_log_volume_eV": null, "hydrostatic_bulk_modulus_GPa": null}, "ground_state": {"method": "r²SCAN", "program": "dft", "energy_above_hull_meV_per_atom": 0, "band_gap_eV": 0.66, "magnetic_order": "none"}, "notes_on_the_results": {"notes": ["Under pressure the structure rearranges, with atoms moving by up to 0.14 Å, so the numbers that follow may be far off, and don't count as results. With 2% less and more volume (steps of 0.02 in ln V), and the shape and atoms relaxed, the pressure changes by +1.21 and −1.06 GPa, which is a bulk modulus of 56.9 GPa. Each 1% of volume changes a by 0.39%, b by 0.35% and c by 0.35%, and the angles too. The r²SCAN gap changes by −33 meV when squeezed and by +24 meV when stretched. Those make no single slope. The squeezed side alone gives a dE/d ln V of 1.67 eV and the stretched side 1.22, and neither counts as a result. The least direct gap changes by −37 meV when squeezed and by +25 meV when stretched. Those make no single slope. The squeezed side alone gives a dE/d ln V of 1.85 eV and the stretched side 1.27, and neither counts as a result."]}, "run_times": {"this_property": ["r²SCAN relaxation in a fixed cell, 11 runs (16 atoms, 5×5×5 k-mesh): from 39 s (3 steps) to 74 s (5 steps) on 16 vCPUs (AMD EPYC), summing to 11 min.", "r²SCAN single point with band energies, 3 runs (16 atoms): from 18 s (4×4×4 k-mesh, bands at 38 k-points) to 21 s (100 k-points, bands at 37 k-points) on 16 vCPUs (AMD EPYC), summing to 58 s.", "Together these used 3.1 vCPU-hours."]}}